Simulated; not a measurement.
{"formula": "C9H16B9NO", "space_group": "P-1", "property": "band gap under pressure", "method": {"name": "r²SCAN+rVV10, from cells of slightly less and more volume with the shape and atoms relaxed, at 0 K", "program": "dft", "known_error": "In our tests of r²SCAN on nine mostly stiff crystals without moments, the gap's dE/d ln V was on average 1.0 eV from the measured one and its dE/dP 7 meV per GPa, though a soft crystal's error per GPa can be many times that."}, "notes": ["Its molecules, chains or layers are only weakly bound to one another, so the modulus, and any slope per GPa, is rough.", "The remaining notes are on the crystal's structure and ground state.", "In a crystal of molecules, the gap in r²SCAN+rVV10 was typically 35 to 45% narrower than by G₀W₀ in our tests."], "caution": "Some of these results are doubtful; see the notes after them.", "structure": {"cell": {"a": 6.534, "b": 10.076, "c": 10.051, "alpha": 91.6, "beta": 92.28, "gamma": 106.9}, "sites": [["C", "2i", 0.0501, 0.3064, 0.3946], ["C", "2i", 0.1977, 0.4445, 0.3441], ["C", "2i", 0.3105, 0.2308, 0.9593], ["C", "2i", 0.32, 0.9022, 0.2426], ["C", "2i", 0.353, 0.2203, 0.7143], ["C", "2i", 0.3757, 0.8727, 0.371], ["C", "2i", 0.4098, 0.1912, 0.8436], ["C", "2i", 0.4285, 0.8721, 0.1357], ["C", "2i", 0.4594, 0.1874, 0.6074], ["H", "2i", 0.0274, 0.3082, 0.5009], ["H", "2i", 0.0149, 0.0578, 0.3671], ["H", "2i", 0.1387, 0.6043, 0.1654], ["H", "2i", 0.1183, 0.9053, 0.9246], ["H", "2i", 0.1616, 0.5165, 0.6223], ["H", "2i", 0.1929, 0.3762, 0.8771], ["H", "2i", 0.1925, 0.9494, 0.226], ["H", "2i", 0.2643, 0.6382, 0.9194], ["H", "2i", 0.2235, 0.2659, 0.6967], ["H", "2i", 0.2645, 0.527, 0.4187], ["H", "2i", 0.3639, 0.292, 0.2749], ["H", "2i", 0.2932, 0.8986, 0.455], ["H", "2i", 0.3446, 0.8209, 0.6711], ["H", "2i", 0.3854, 0.8938, 0.0355], ["H", "2i", 0.4122, 0.2071, 0.5069], ["H", "2i", 0.5021, 0.4893, 0.1948], ["B", "2i", 0.0473, 0.1661, 0.3145], ["B", "2i", 0.0511, 0.8115, 0.8447], ["B", "2i", 0.071, 0.583, 0.6829], ["B", "2i", 0.1055, 0.4868, 0.1937], ["B", "2i", 0.1251, 0.6537, 0.8477], ["B", "2i", 0.1283, 0.347, 0.0957], ["B", "2i", 0.1731, 0.7643, 0.7099], ["B", "2i", 0.2312, 0.2307, 0.1828], ["B", "2i", 0.3311, 0.4184, 0.2221], ["O", "2i", 0.3307, 0.1739, 0.0728], ["N", "2i", 0.205, 0.324, 0.96]], "relaxed_in": "r²SCAN+rVV10", "starting_structure": "a measured one from the Crystallography Open Database"}, "values": {"gap_slope_with_pressure_meV_per_GPa": -21.1, "gap_slope_with_log_volume_eV": 0.23, "least_direct_gap_slope_with_log_volume_eV": 0.15, "hydrostatic_bulk_modulus_GPa": 10.9}, "ground_state": {"method": "r²SCAN+rVV10", "program": "dft", "energy_above_hull_meV_per_atom": 229, "band_gap_eV": 3.08, "magnetic_order": "none"}, "notes_on_the_results": {"notes": ["With 2% less and more volume (steps of 0.02 in ln V), and the shape and atoms relaxed, the pressure changes by +0.24 and −0.20 GPa, which is a bulk modulus of 10.9 GPa. Each 1% of volume changes a by 0.31%, b by 0.32% and c by 0.30%, and the angles too.", "The r²SCAN+rVV10 gap changes by −5 meV when squeezed and by +4 meV when stretched, so dE/d ln V is 0.23 eV and dE/dP is −21.1 meV per GPa.", "The least direct gap changes by −4 meV when squeezed and by +2 meV when stretched, so its dE/d ln V is 0.15 eV and its dE/dP is −13.8 meV per GPa.", "A slope of under 1 eV in the volume is within the method's error, so even its sign is unsure.", "The remaining notes are on the crystal's structure and ground state.", "Its volume ends 7% smaller than in the measured structure from which it began. The calculation leaves out thermal and zero-point expansion."]}, "run_times": {"this_property": ["r²SCAN+rVV10 relaxation in a fixed cell, 11 runs (72 atoms, 72 k-points): from 37 s (1 step) to 2.8 min (9 steps) on 16 vCPUs, summing to 20 min.", "r²SCAN+rVV10 single point with band energies, 3 runs (72 atoms): from 22 s (16 k-points, bands at 39 k-points) to 40 s (20 k-points, bands at 39 k-points) on 16 vCPUs (Intel Xeon), summing to 84 s.", "Together these used 5.6 vCPU-hours."]}}